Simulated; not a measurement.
{"formula": "Si3N4", "crystal": "β-Si3N4", "space_group": "P6_3/m", "property": "how much a point defect lowers the lattice thermal conductivity", "of": {"defect": "P on Si's site", "site": "6h (0.1754, 0.406, 0.25)", "charge": -1, "unpaired_electrons": 0, "guest's_distance_from_that_site_in_r²SCAN_Å": 1.39, "masses_amu": {"P": 31.0, "Si": 28.1}, "1e20_per_cm3_as_percent_of_the_atoms": 0.1}, "series": ["Defects on Si's site in β-Si3N4, at a charge of −1, as scatterers of heat", "P on Si's site in β-Si3N4, at each charge, as a scatterer of heat", "P on Si's site in different crystals, at a charge of −1, as a scatterer of heat"], "method": {"programs": "VASP 6.6.1 for the forces, phono3py 4.13 for three-phonon scattering and the Boltzmann equation, FourPhonon 1.3 for four-phonon scattering, and our own scripts for the sum over the three lowest branches, isotope scattering (by Tamura's formula), relaxations, force constants and T-matrix", "steps": ["The defect's spin and starting structure were taken from a separate search of ours in VASP, among several structures. By that search's energies in r²SCAN, set against HSE06's band edges, this is its stable charge for Fermi levels from 4.05 to 5.04 eV above the valence-band top, in a gap of 5.77 eV.", "It was relaxed in r²SCAN in supercells of 84 and 210 sites, and from r²SCAN's structure in HSE06 and in PBEsol in 84, each at that method's own lattice constants, in a uniform background charge. Its distances and stretching constants are given for the large supercell in r²SCAN, and for the small one in the other two.", "In each of those, force constants were calculated for the guest and its first neighbours, and for any far-moved or spin-bearing atoms and their neighbours, by moves of ±0.02 Å, with symmetry used for equivalent atoms. In r²SCAN's small supercell that was done for the nearest 17 atoms, out to about the second neighbours, and every method takes the outer ones' part from there. HSE06 and PBEsol take the change from the small supercell to the large one from r²SCAN. Further out, to about 9 Å, the change in the force constants comes from the defect's strain and the pure crystal's third-order constants.", "Each phonon's rate of scattering is the T-matrix's, which holds to all orders for one defect in an endless crystal (after Mingo and others, 2010). It's averaged over the defect's orientations, multiplied by the concentration, and added to the phonon's other rates. A rate that is given for a frequency is a weighted mean over the phonons within about 12% of it, each scaled to it as the fourth power (or within about 20% and as the square, for the pure crystal's). So near a sharp resonance it can be far from the rate at that very frequency. Mass and bonds interfere, so their separate parts don't add up to the whole. A resonance here is a frequency at which one scattering channel's phase shift rises through an odd multiple of π/2, where that channel scatters as strongly as it can. It may be sharp or very broad, and is counted only if the shift goes on by at least 0.1π before it falls back. The shifts are found with the crystal's spectrum smoothed over about 0.2% of its highest frequency, so a resonance that needs a sharper feature of that spectrum, such as a flat band's edge, isn't counted. In 200 tests on coarser grids of frequencies and wavevectors, 96% gave the same result within 3%. In the others the lowest resonance moved by up to 60%, or was found on only one grid.", "The pure crystal was relaxed in each method, at 0 K and with no thermal expansion. HSE06's was relaxed in r²SCAN with the hybrid's change in the forces and stress added, as found in a supercell of 84 atoms.", "Its harmonic force constants come from moving each atom by ±0.02 Å, in r²SCAN in a supercell of 210 atoms. HSE06's and PBEsol's are those, plus the method's own difference from r²SCAN in 84 atoms. Each supercell has one k-point, away from Γ, and a cutoff of 420 eV. The dipoles' long-range part has VASP's Born charges in PBEsol, and the electronic permittivity in r²SCAN from our DFT code. It's multiplied by 1.01 in HSE06 and 0.93 in PBEsol, as fitted to their distant force constants.", "Its third- and fourth-order constants were fitted to the forces in small, randomly shaken supercells, in r²SCAN and in PBEsol. HSE06 has no fit of its own. It takes r²SCAN's, with the third order multiplied by 1.01, the ratio of the two methods' cubic forces in one shaken supercell.", "The conductivity is the lattice's alone, with three-phonon, four-phonon and natural isotope scattering, and is a mean over directions unless one is named. Relaxation times were summed over a mesh of 1,701 wavevectors, except in the three lowest branches, which our own script summed over 6,000 distinct ones that crowd towards Γ. There the three- and four-phonon rates are interpolated, with the three-phonon ones near Γ calculated on meshes two and four times as fine. For longer waves than were calculated, both are taken to fall as the square of the frequency. What the full solution of the Boltzmann equation adds to the relaxation times' result was taken from a mesh of 275 wavevectors, and the tunnelling between branches was added."], "known_error": "This method missed our pass mark against measurements at 300 K. For 11 impurities that give few free carriers, r²SCAN's added thermal resistivity is typically off by a factor of 1.6, either way, where the mark was 1.5. The worst three are off by 2.5 to 3, and the conductivity itself typically by 22%. Of 21 pairs of their samples that differ clearly, 15 are in the right order. A twelfth impurity gave no result. It's much worse for dopants that give free carriers. For five in Si, 3C-SiC and GaN, the measured added resistivity is typically four times r²SCAN's, and can be far more, probably because the carriers' own scattering is left out. So these values aren't those of a crystal with that many free carriers. The change in the force constants is cut off beyond the nearest atoms, in every method alike. Against r²SCAN's own forces for a frozen sound wave, on ten dopants, that put the bonds' part of the scattering off by about 10% in the middle of the acoustic band, and by a typical factor of 1.5 (2.7 at worst) at the lowest frequencies tested, either way. Against published calculations of 12 defects, r²SCAN's added resistivity is within 40% for nine. For three shallow dopants it's about two to four times smaller than theirs, which we haven't explained."}, "results": {"r²SCAN": {"mean_conductivity_at_300_K_without_free_carriers_W_per_m_K": {"pure": 208, "1e17 per cm³": 208, "1e18 per cm³": 205, "1e19 per cm³": 185, "1e20 per cm³": 117, "1e21 per cm³": 50.0}, "defects_per_cm3_that_lower_it_by": {"a tenth": 9e+18, "half": 1.4e+20}, "with_1e20_defects_per_cm3": {"fall_at_300_K_percent": 44, "added_thermal_resistivity_at_300_K_m_K_per_kW": 3.8, "conductivity_at_300_K_with_part_of_the_scattering_W_per_m_K": {"the change of mass alone": 207, "the change of the bonds alone": 118}, "other_conductivities_W_per_m_K": {"across c, at 300 K": {"pure": 143, "with_defects": 87.4}, "along c, at 300 K": {"pure": 337, "with_defects": 176}, "at 200 K": {"pure": 395, "with_defects": 180}, "at 400 K": {"pure": 137, "with_defects": 87.8}, "at 600 K": {"pure": 80.8, "with_defects": 59.6}, "with boundaries that limit free paths to 20 nm, at 300 K": {"pure": 25.1, "with_defects": 18.1}, "with boundaries that limit free paths to 100 nm, at 300 K": {"pure": 66.8, "with_defects": 37.2}, "with boundaries that limit free paths to 1000 nm, at 300 K": {"pure": 143, "with_defects": 71.7}}, "below_which_half_of_the_heat_is_carried_by_relaxation_times_at_300_K": {"frequency_THz": {"pure": 5.0}, "free_path_nm": {"pure": 260}}, "mean_scattering_rates_of_phonons_at_300_K_per_ns": {"2 THz": {"by_the_defects": 0.55, "by_their_mass_alone": 0.0014, "by_their_bonds_alone": 0.55, "in_the_pure_crystal": 5.8}, "3 THz": {"by_the_defects": 6.8, "by_their_mass_alone": 0.0095, "by_their_bonds_alone": 6.9, "in_the_pure_crystal": 13}, "4 THz": {"by_the_defects": 9.5, "by_their_mass_alone": 0.024, "by_their_bonds_alone": 9.4, "in_the_pure_crystal": 17}, "6 THz": {"by_the_defects": 120, "by_their_mass_alone": 0.18, "by_their_bonds_alone": 110, "in_the_pure_crystal": 37}, "8 THz": {"by_the_defects": 140, "by_their_mass_alone": 0.63, "by_their_bonds_alone": 140, "in_the_pure_crystal": 52}, "12 THz": {"by_the_defects": 130, "by_their_mass_alone": 0.78, "by_their_bonds_alone": 130, "in_the_pure_crystal": 86}}}, "lowest_resonance": {"frequency_THz": 5.4}, "the_guest's_neighbours": [{"to": "1 N", "distance_Å": 1.72, "stretching_constant_eV_per_Å2": 14.4}, {"to": "2 N", "distance_Å": 1.77, "stretching_constant_eV_per_Å2": 9.9}, {"to": "1 N", "distance_Å": 3.2, "stretching_constant_eV_per_Å2": -0.8}], "Si's_neighbours_in_the_pure_crystal": [{"to": "4 N", "distance_Å": 1.73, "stretching_constant_eV_per_Å2": 15.8}], "principal_stiffnesses_against_moving_that_atom_alone_eV_per_Å2": {"P": [19.4, 22.3, 32.3], "Si in the pure crystal": [33.6, 36.5, 38.8]}}, "HSE06": {"mean_conductivity_at_300_K_without_free_carriers_W_per_m_K": {"pure": 207, "1e17 per cm³": 207, "1e18 per cm³": 204, "1e19 per cm³": 184, "1e20 per cm³": 116, "1e21 per cm³": 49.4}, "defects_per_cm3_that_lower_it_by": {"a tenth": 8.9e+18, "half": 1.4e+20}, "with_1e20_defects_per_cm3": {"fall_at_300_K_percent": 44, "added_thermal_resistivity_at_300_K_m_K_per_kW": 3.8, "conductivity_at_300_K_with_part_of_the_scattering_W_per_m_K": {"the change of mass alone": 206, "the change of the bonds alone": 117}, "other_conductivities_W_per_m_K": {"across c, at 300 K": {"pure": 143, "with_defects": 86.4}, "along c, at 300 K": {"pure": 336, "with_defects": 174}, "at 200 K": {"pure": 391, "with_defects": 176}, "at 400 K": {"pure": 137, "with_defects": 87.4}, "at 600 K": {"pure": 81.0, "with_defects": 59.5}, "with boundaries that limit free paths to 20 nm, at 300 K": {"pure": 25.3, "with_defects": 18.3}, "with boundaries that limit free paths to 100 nm, at 300 K": {"pure": 67.2, "with_defects": 37.5}, "with boundaries that limit free paths to 1000 nm, at 300 K": {"pure": 143, "with_defects": 71.5}}, "below_which_half_of_the_heat_is_carried_by_relaxation_times_at_300_K": {"frequency_THz": {"pure": 5.0}, "free_path_nm": {"pure": 260}}, "mean_scattering_rates_of_phonons_at_300_K_per_ns": {"2 THz": {"by_the_defects": 0.56, "by_their_mass_alone": 0.0014, "by_their_bonds_alone": 0.56, "in_the_pure_crystal": 6.0}, "3 THz": {"by_the_defects": 6.8, "by_their_mass_alone": 0.0095, "by_their_bonds_alone": 6.9, "in_the_pure_crystal": 13}, "4 THz": {"by_the_defects": 9.7, "by_their_mass_alone": 0.024, "by_their_bonds_alone": 9.6, "in_the_pure_crystal": 17}, "6 THz": {"by_the_defects": 120, "by_their_mass_alone": 0.18, "by_their_bonds_alone": 110, "in_the_pure_crystal": 37}, "8 THz": {"by_the_defects": 140, "by_their_mass_alone": 0.63, "by_their_bonds_alone": 140, "in_the_pure_crystal": 53}, "12 THz": {"by_the_defects": 130, "by_their_mass_alone": 0.77, "by_their_bonds_alone": 130, "in_the_pure_crystal": 86}}}, "lowest_resonance": {"frequency_THz": 5.4}, "the_guest's_neighbours": [{"to": "1 N", "distance_Å": 1.71, "stretching_constant_eV_per_Å2": 15.3}, {"to": "2 N", "distance_Å": 1.76, "stretching_constant_eV_per_Å2": 11.2}, {"to": "1 N", "distance_Å": 3.22, "stretching_constant_eV_per_Å2": -0.9}], "Si's_neighbours_in_the_pure_crystal": [{"to": "4 N", "distance_Å": 1.73, "stretching_constant_eV_per_Å2": 16.1}], "principal_stiffnesses_against_moving_that_atom_alone_eV_per_Å2": {"P": [20.3, 23.9, 33.6], "Si in the pure crystal": [33.9, 37.0, 39.3]}}, "PBEsol": {"mean_conductivity_at_300_K_without_free_carriers_W_per_m_K": {"pure": 165, "1e17 per cm³": 165, "1e18 per cm³": 163, "1e19 per cm³": 148, "1e20 per cm³": 94.5, "1e21 per cm³": 40.1}, "defects_per_cm3_that_lower_it_by": {"a tenth": 9.9e+18, "half": 1.5e+20}, "with_1e20_defects_per_cm3": {"fall_at_300_K_percent": 43, "added_thermal_resistivity_at_300_K_m_K_per_kW": 4.5, "conductivity_at_300_K_with_part_of_the_scattering_W_per_m_K": {"the change of mass alone": 164, "the change of the bonds alone": 95.2}, "other_conductivities_W_per_m_K": {"across c, at 300 K": {"pure": 113, "with_defects": 70.2}, "along c, at 300 K": {"pure": 267, "with_defects": 143}, "at 200 K": {"pure": 306, "with_defects": 141}, "at 400 K": {"pure": 110, "with_defects": 71.8}, "at 600 K": {"pure": 65.5, "with_defects": 49.1}, "with boundaries that limit free paths to 20 nm, at 300 K": {"pure": 23.3, "with_defects": 17.0}, "with boundaries that limit free paths to 100 nm, at 300 K": {"pure": 59.0, "with_defects": 33.8}, "with boundaries that limit free paths to 1000 nm, at 300 K": {"pure": 118, "with_defects": 61.8}}, "below_which_half_of_the_heat_is_carried_by_relaxation_times_at_300_K": {"frequency_THz": {"pure": 4.9}, "free_path_nm": {"pure": 210}}, "mean_scattering_rates_of_phonons_at_300_K_per_ns": {"2 THz": {"by_the_defects": 0.78, "by_their_mass_alone": 0.0017, "by_their_bonds_alone": 0.78, "in_the_pure_crystal": 7.8}, "3 THz": {"by_the_defects": 7.4, "by_their_mass_alone": 0.011, "by_their_bonds_alone": 7.5, "in_the_pure_crystal": 17}, "4 THz": {"by_the_defects": 10, "by_their_mass_alone": 0.026, "by_their_bonds_alone": 10, "in_the_pure_crystal": 21}, "6 THz": {"by_the_defects": 130, "by_their_mass_alone": 0.21, "by_their_bonds_alone": 120, "in_the_pure_crystal": 45}, "8 THz": {"by_the_defects": 140, "by_their_mass_alone": 0.62, "by_their_bonds_alone": 130, "in_the_pure_crystal": 66}, "12 THz": {"by_the_defects": 120, "by_their_mass_alone": 0.85, "by_their_bonds_alone": 120, "in_the_pure_crystal": 110}}}, "lowest_resonance": {"frequency_THz": 5.1}, "the_guest's_neighbours": [{"to": "1 N", "distance_Å": 1.73, "stretching_constant_eV_per_Å2": 13.4}, {"to": "2 N", "distance_Å": 1.77, "stretching_constant_eV_per_Å2": 10.0}, {"to": "1 N", "distance_Å": 3.22, "stretching_constant_eV_per_Å2": -0.7}], "Si's_neighbours_in_the_pure_crystal": [{"to": "4 N", "distance_Å": 1.74, "stretching_constant_eV_per_Å2": 15.6}], "principal_stiffnesses_against_moving_that_atom_alone_eV_per_Å2": {"P": [18.1, 21.5, 29.8], "Si in the pure crystal": [31.8, 35.1, 37.2]}}}, "agreement": "At 300 K, 1e20 of these defects per cm³ lower the mean conductivity by 44% in r²SCAN, 44% in HSE06 and 43% in PBEsol. So the methods roughly agree on the added resistivity, whose largest value is 1.20 times the smallest. Beside that of the Si that it replaces, the guest's mean stiffness is 32% lower in r²SCAN, 29% lower in HSE06 and 33% lower in PBEsol. In every method the change of the bonds alone scatters more than that of mass. The lowest resonance is at 5.4 THz in r²SCAN, 5.4 THz in HSE06 and 5.1 THz in PBEsol.", "structure": {"host": {"cell_in_Å": {"r²SCAN": {"a": 7.605, "c": 2.906}, "HSE06": {"a": 7.598, "c": 2.902}, "PBEsol": {"a": 7.626, "c": 2.911}}, "sites_in_r²SCAN": [["Si", "6h", 0.1754, 0.406, 0.25], ["N", "2c", 0.3333, 0.6667, 0.25], ["N", "6h", 0.3303, 0.299, 0.25]], "starting_structure": "a measured one from the Crystallography Open Database"}, "the_guest's_place_in_r²SCAN_as_fractions_of_the_cell": [0.078, 0.194, 0.25], "nearby_atoms_in_r²SCAN_in_Å_from_the_guest_with_x_along_a_and_y_in_the_plane_of_a_and_b": [["P", 0.0, 0.0, 0.0], ["N", 1.57, 0.69, 0.0], ["N", -0.82, 0.7, 1.41], ["N", -0.82, 0.7, -1.41], ["N", -2.39, -1.09, 0.0], ["Si", -2.34, -0.15, 1.47], ["Si", -2.34, -0.15, -1.47], ["Si", 2.42, 0.25, 1.46], ["Si", 2.42, 0.25, -1.46], ["Si", -0.05, 1.37, -2.82], ["Si", -0.05, 1.37, 2.82], ["N", 0.15, 3.2, 0.0], ["N", 2.56, -1.49, 1.46], ["N", 2.56, -1.49, -1.46], ["N", 1.55, 0.69, -2.89], ["N", 1.55, 0.69, 2.89]]}, "notes": {"on all the methods": ["These values are for this defect alone, spread at random, with no clusters or precipitates. The higher concentrations may be far more than the crystal can dissolve.", "A charged defect comes with free carriers or with other defects that balance its charge, and their own scattering is left out, as is any heat that carriers conduct. For a shallow dopant, the free carriers can scatter more than the dopant does.", "The charge's pull on the ions is included only within the supercell. In 16 tests in r²SCAN, carrying it on to 11 Å by Coulomb's law typically raised the added resistivity by about 10% (from −4 to +21%), so it's probably a little low here, unless other charges screen that pull. The rates at the lowest frequencies typically rose by half, and at most nearly threefold, while some others fell. In 56 more tests it moved the lowest resonance by over 10% in about a tenth, and at most by a factor of two.", "In r²SCAN the guest has moved 1.4 Å off the site of the Si that it replaces, so it isn't a plain substitution, and is more like an interstitial beside a vacancy.", "In r²SCAN the defect has less symmetry in the small supercell than in the large one. So where HSE06 and PBEsol split neighbours or stiffnesses that are alike in r²SCAN, that's probably their small supercell's doing.", "Spin–orbit coupling is left out.", "In r²SCAN, the added resistivity at 1e20 per cm³ changes by 0.96% without the finest mesh of wavevectors, by relaxation times, and by 1.4% if the second neighbours' own force constants come from the strain alone.", "Our conductivity of pure β-Si3N4 is about twice the measured one in r²SCAN and HSE06, and 1.5 times in PBEsol. Li and others (1999) found 69 W/(m K) across c and 180 along it, in single grains of a ceramic, and Tatsumi, Togo and Tanaka (arXiv:1612.08480), who quote that, calculated nearly the same. We haven't explained the gap, though fresh force constants in PBEsol gave our own value again within 5%. So our conductivities, and the shares by which defects lower them, may be much too high.", "The pure crystal's own force constants and scattering rates were calculated once beforehand, in 600 core-hours, which the runs below leave out.", "VASP prints its BRMIX warning once in a charged cell's first, rough run, since that starts from neutral atoms' density. That one is harmless."]}, "run_times": ["r²SCAN relaxation in VASP (84 atoms): 638 s on 16 vCPUs (AMD EPYC).", "r²SCAN force constants in VASP, 3 runs (84 atoms): 854 to 2,115 s each on 16 vCPUs (AMD EPYC).", "the change in the force constants, and the supercell's stability, 4 runs: 1 to 2 s each on 4 vCPUs (AMD EPYC).", "r²SCAN relaxation in VASP (210 atoms): 859 s on 32 vCPUs (AMD EPYC).", "r²SCAN force constants in VASP, 4 runs (210 atoms): 1,040 to 1,459 s each on 32 vCPUs (AMD EPYC, Intel Xeon).", "the T-matrix, and the Boltzmann equation in phono3py, 3 runs: 161 to 225 s each on 16 vCPUs (AMD EPYC, Intel Xeon).", "the scattering's phase shifts, for any resonances, 3 runs: 59 to 99 s each on 16 vCPUs (AMD EPYC, Intel Xeon).", "HSE06 relaxation in VASP (84 atoms): 353 s on 16 vCPUs (AMD EPYC).", "HSE06 force constants in VASP, 3 runs (84 atoms): 891 to 2,066 s each on 16 vCPUs (AMD EPYC).", "PBEsol relaxation in VASP (84 atoms): 155 s on 16 vCPUs (AMD EPYC).", "PBEsol force constants in VASP (84 atoms): 634 s on 16 vCPUs (Intel Xeon)."]}